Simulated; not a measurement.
{"formula": "CsPb2Br5", "space_group": "I4/mcm", "property": "relaxed structure and ground state", "method": {"name": "vdW-DF3-opt2", "program": "VASP 6.6.1", "in_general": "The crystal is relaxed with density functional theory in VASP, a plane-wave PAW code, using vdW-DF3-opt2, a nonlocal van der Waals functional, with spin. DFT starts from a learned potential's guess (PET-MAD or PET-OMat) where that lies near the starting structure, and from the starting structure too where the guess goes far. A few collinear magnetic orders are tried wherever a moment survives, and the relaxation keeps the starting symmetry unless such an order lowers it. All this is at 0 K, for perfectly ordered crystals, without zero-point energy, spin–orbit coupling or a Hubbard U. VASP gives the energies, forces and stresses, and our own optimiser moves the atoms and the cell, with the stress corrected for the finite cutoff.", "caveats": ["Spin–orbit coupling, which is left out, may narrow this gap. In our tests on 186 insulators with lead, pooled over methods from PBE and r²SCAN to hybrids and G₀W₀, it took 0.3 eV off the gap in the median, and up to 1.4."]}, "structure": {"cell": {"a": 8.463, "c": 14.816}, "sites": [["Cs", "4a", 0, 0, 0.25], ["Pb", "8h", 0.1637, 0.6637, 0], ["Br", "4c", 0, 0, 0], ["Br", "16l", 0.1512, 0.6512, 0.3676]], "relaxed_in": "vdW-DF3-opt2", "starting_structure": "a calculated one from the Materials Project", "before_relaxation": {"space_group": "I4/mcm", "cell": {"a": 8.537, "c": 15.586}, "sites": [["Cs", "4a", 0, 0, 0.25], ["Pb", "8h", 0.1674, 0.6674, 0], ["Br", "4c", 0, 0, 0], ["Br", "16l", 0.1538, 0.6538, 0.3736]]}}, "values": {"volume_Å3_per_atom": 33.16, "density_g_per_cm3": 5.93, "formation_energy_eV_per_atom": -1.197, "band_gap_eV": 2.96, "least_direct_gap_eV": 3.16, "magnetic_order": "none"}, "notes_on_the_results": {"notes": ["Relaxed CsPb₂Br₅: space group I4/mcm, 16 atoms in the primitive cell, 33.16 Å³ per atom, 5.93 g/cm³", "Neighbours: Cs has 10 Br (8 at 3.66 and 2 at 3.70 Å). Pb has 8 Br (2 at 2.96, 2 at 3.17 and 4 at 3.31 Å). Br1 has 4 Pb at 3.17 Å and 2 Cs at 3.70 Å. Br2 has 3 Pb (1 at 2.96 and 2 at 3.31 Å) and 2 Cs at 3.66 Å. The shortest Pb–Pb distance is 3.92 Å.", "Formation energy: −1.197 eV per atom, from bcc Cs (space group Im-3m), fcc Pb (space group Fm-3m) and solid Br₂ (space group Cmce).", "Magnetism: no moments survive from a start with parallel spins.", "Band gap (vdW-DF3-opt2): 2.96 eV, indirect, from a point near k = (0.55, 0, 0.05) to the zone-boundary point k = (0, 0, 1). The least direct gap is 3.16 eV, at a point near k = (0.06, 0.05, 1). Spin–orbit coupling, which is left out, may narrow this gap. In our tests on 186 insulators with lead, pooled over methods from PBE and r²SCAN to hybrids and G₀W₀, it took 0.3 eV off the gap in the median, and up to 1.4. Here k is in the reciprocal axes of the conventional cell."]}, "run_times": {"this_calculation": ["The learned potential PET-MAD, first guess at the structure, which DFT may not use (16 atoms): 8 s on 4 vCPUs (AMD EPYC).", "VASP, vdW-DF3-opt2 single point, 2 runs (16 atoms): 71 s (16 k-points, spin-polarised, light settings) and 95 s (36 k-points) on 32 vCPUs.", "The learned potential PET-OMat, finite-difference Hessian to precondition DFT's relaxation (16 atoms): 10 s on 4 vCPUs (Intel Xeon).", "VASP, vdW-DF3-opt2 relaxation (16 atoms, 16 k-points, 5 steps): 3.0 min on 32 vCPUs (AMD EPYC).", "VASP, vdW-DF3-opt2 single point with band energies, 4 runs (16 atoms, 16 k-points): from 86 s (bands at 20 k-points) to 6.3 min (bands at 149 k-points) on 32 vCPUs, summing to 12 min.", "Together these used 9.7 vCPU-hours."]}}